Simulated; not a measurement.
{"formula": "Ag2MgCrF7", "space_group": "Imma", "property": "infrared spectrum", "method": {"name": "r²SCAN+U (U = 1 eV on Cr), from the harmonic vibrations at Γ and the Born charges, with those charges from Berry phases, and with the electronic permittivity in HSE06", "program": "dft", "known_error": "In our tests of r²SCAN on 200 measured infrared and Raman lines of 41 crystals, half of the frequencies were within 1.6% and nine in ten within 7%, soft ones worst, but no intensity was compared with a measurement; none of those tests was on a magnet."}, "notes": ["In our tests HSE06's electronic permittivity was 5% below the measured one in MnO, and 7 to 25% below PBEsol+U's in four oxides.", "By symmetry, the optical modes are 6Ag + 4B1g + 5B2g + 6B3g, seen in Raman spectra alone; 13B1u + 11B2u + 10B3u, seen in infrared spectra alone; and 8Au, seen in neither.", "Only a few kinds of bond are examined in naming a mode's motion, so it may also stretch others.", "The lines are at their harmonic, transverse frequencies, and a negative one is imaginary. Stability away from Γ wasn't calculated. Intensities are areas, averaged over directions and for a mole of the formula as it's written. A relative one has the largest as 100, and is null where symmetry forbids the line. Brackets give the direction of the field that is absorbed. Only the main shares of the kinetic energy are given.", "The remaining notes are on the crystal's structure and ground state.", "In our tests on five chlorides and bromides, the gap in r²SCAN with a U was up to 1.5 eV too narrow. We have tested no fluoride, whose gap may be several eV too narrow.", "r²SCAN+U can choose the wrong magnetic order, or give one to a crystal that really has none."], "caution": "Some of these results are doubtful; see the notes after them.", "structure": {"cell": {"a": 7.281, "b": 10.237, "c": 7.663}, "sites": [["Ag", "4a", 0, 0, 0], ["Ag", "4c", 0.25, 0.25, 0.25], ["Mg", "4d", 0.25, 0.25, 0.75], ["Cr", "4b", 0, 0, 0.5], ["F", "4e", 0, 0.25, 0.8421], ["F", "8h", 0, 0.0929, 0.2818], ["F", "16j", 0.1912, 0.1148, 0.573]], "relaxed_in": "r²SCAN+U (U = 1 eV on Cr)", "starting_structure": "a guess, made by putting other elements into another crystal's structure, and relaxing or resizing it with learned potentials"}, "values": {"infrared_active_lines": 34, "strongest_line_cm-1": 488, "its_intensity_km_per_mol": 457, "total_intensity_km_per_mol": 2820, "highest_polar_longitudinal_frequency_cm-1": 632, "lines": [{"frequency_cm-1": -12, "symmetry": "B3u (∥ a)", "relative_intensity": 0, "raman_active": false, "kinetic_energy": "Ag 98%"}, {"frequency_cm-1": -8, "symmetry": "B1u (∥ c)", "relative_intensity": 3, "raman_active": false, "kinetic_energy": "Ag 87%"}, {"frequency_cm-1": 32, "symmetry": "B2u (∥ b)", "relative_intensity": 5, "raman_active": false, "kinetic_energy": "Ag 86%"}, {"frequency_cm-1": 32, "symmetry": "B1g", "relative_intensity": null, "raman_active": true, "kinetic_energy": "F 100%"}, {"frequency_cm-1": 44, "symmetry": "B1u (∥ c)", "relative_intensity": 4, "raman_active": false, "kinetic_energy": "Ag 88%"}, {"frequency_cm-1": 52, "symmetry": "Au", "relative_intensity": null, "raman_active": false, "kinetic_energy": "Ag 78%"}, {"frequency_cm-1": 67, "symmetry": "B2u (∥ b)", "relative_intensity": 0, "raman_active": false, "kinetic_energy": "Ag 59%, F 26%, Cr 15%"}, {"frequency_cm-1": 67, "symmetry": "Au", "relative_intensity": null, "raman_active": false, "kinetic_energy": "Ag 96%"}, {"frequency_cm-1": 70, "symmetry": "B3u (∥ a)", "relative_intensity": 0, "raman_active": false, "kinetic_energy": "Ag 93%"}, {"frequency_cm-1": 71, "symmetry": "B1u (∥ c)", "relative_intensity": 0, "raman_active": false, "kinetic_energy": "Ag 79%"}, {"frequency_cm-1": 87, "symmetry": "B2u (∥ b)", "relative_intensity": 9, "raman_active": false, "kinetic_energy": "Ag 50%, F 33%"}, {"frequency_cm-1": 93, "symmetry": "B3g", "relative_intensity": null, "raman_active": true, "kinetic_energy": "F 100%"}, {"frequency_cm-1": 116, "symmetry": "B3u (∥ a)", "relative_intensity": 12, "raman_active": false, "kinetic_energy": "Ag 48%, F 29%"}, {"frequency_cm-1": 117, "symmetry": "B1u (∥ c)", "relative_intensity": 5, "raman_active": false, "kinetic_energy": "Ag 43%, F 38%"}, {"frequency_cm-1": 136, "symmetry": "B2u (∥ b)", "relative_intensity": 2, "raman_active": false, "kinetic_energy": "F 57%, Ag 35%"}, {"frequency_cm-1": 145, "symmetry": "B3g", "relative_intensity": null, "raman_active": true, "kinetic_energy": "F 100%"}, {"frequency_cm-1": 148, "symmetry": "Au", "relative_intensity": null, "raman_active": false, "kinetic_energy": "F 47%, Cr 28%, Ag 21%"}, {"frequency_cm-1": 149, "symmetry": "B1u (∥ c)", "relative_intensity": 6, "raman_active": false, "kinetic_energy": "F 53%, Ag 34%"}, {"frequency_cm-1": 152, "symmetry": "Ag", "relative_intensity": null, "raman_active": true, "kinetic_energy": "F 100%"}, {"frequency_cm-1": 152, "symmetry": "B2g", "relative_intensity": null, "raman_active": true, "kinetic_energy": "F 100%"}, {"frequency_cm-1": 161, "symmetry": "B1g", "relative_intensity": null, "raman_active": true, "kinetic_energy": "F 100%"}, {"frequency_cm-1": 161, "symmetry": "B3u (∥ a)", "relative_intensity": 0, "raman_active": false, "kinetic_energy": "F 80%"}, {"frequency_cm-1": 189, "symmetry": "B1u (∥ c)", "relative_intensity": 4, "raman_active": false, "kinetic_energy": "F 56%, Cr 28%"}, {"frequency_cm-1": 193, "symmetry": "B2g", "relative_intensity": null, "raman_active": true, "kinetic_energy": "F 100%"}, {"frequency_cm-1": 196, "symmetry": "Ag", "relative_intensity": null, "raman_active": true, "kinetic_energy": "F 100%"}, {"frequency_cm-1": 198, "symmetry": "Au", "relative_intensity": null, "raman_active": false, "kinetic_energy": "F 98%"}, {"frequency_cm-1": 198, "symmetry": "B2u (∥ b)", "relative_intensity": 18, "raman_active": false, "kinetic_energy": "F 66%, Cr 25%"}, {"frequency_cm-1": 210, "symmetry": "B3u (∥ a)", "relative_intensity": 13, "raman_active": false, "kinetic_energy": "F 57%, Mg 32%"}, {"frequency_cm-1": 220, "symmetry": "B2u (∥ b)", "relative_intensity": 0, "raman_active": false, "kinetic_energy": "F 87%"}, {"frequency_cm-1": 223, "symmetry": "B3g", "relative_intensity": null, "raman_active": true, "kinetic_energy": "F 100%"}, {"frequency_cm-1": 223, "symmetry": "B1g", "relative_intensity": null, "raman_active": true, "kinetic_energy": "F 100%"}, {"frequency_cm-1": 227, "symmetry": "Au", "relative_intensity": null, "raman_active": false, "kinetic_energy": "F 81%, Mg 15%"}, {"frequency_cm-1": 252, "symmetry": "B3u (∥ a)", "relative_intensity": 2, "raman_active": false, "kinetic_energy": "F 86%"}, {"frequency_cm-1": 253, "symmetry": "B1u (∥ c)", "relative_intensity": 8, "raman_active": false, "kinetic_energy": "F 82%"}, {"frequency_cm-1": 262, "symmetry": "Au", "relative_intensity": null, "raman_active": false, "kinetic_energy": "F 62%, Mg 30%"}, {"frequency_cm-1": 265, "symmetry": "B3u (∥ a)", "relative_intensity": 30, "raman_active": false, "kinetic_energy": "F 51%, Mg 36%"}, {"frequency_cm-1": 270, "symmetry": "B2u (∥ b)", "relative_intensity": 9, "raman_active": false, "kinetic_energy": "F 93%"}, {"frequency_cm-1": 284, "symmetry": "B1u (∥ c)", "relative_intensity": 0, "raman_active": false, "kinetic_energy": "F 84%"}, {"frequency_cm-1": 291, "symmetry": "Ag", "relative_intensity": null, "raman_active": true, "kinetic_energy": "F 100%"}, {"frequency_cm-1": 292, "symmetry": "B2g", "relative_intensity": null, "raman_active": true, "kinetic_energy": "F 100%"}, {"frequency_cm-1": 299, "symmetry": "B1u (∥ c)", "relative_intensity": 6, "raman_active": false, "kinetic_energy": "F 78%"}, {"frequency_cm-1": 301, "symmetry": "B2u (∥ b)", "relative_intensity": 33, "raman_active": false, "kinetic_energy": "F 67%, Cr 20%"}, {"frequency_cm-1": 309, "symmetry": "B3g", "relative_intensity": null, "raman_active": true, "kinetic_energy": "F 100%"}, {"frequency_cm-1": 316, "symmetry": "Ag", "relative_intensity": null, "raman_active": true, "kinetic_energy": "F 100%"}, {"frequency_cm-1": 401, "symmetry": "B2u (∥ b)", "relative_intensity": 27, "raman_active": false, "kinetic_energy": "Mg 70%, Cr 16%", "motion": "stretches Mg–F"}, {"frequency_cm-1": 412, "symmetry": "B2g", "relative_intensity": null, "raman_active": true, "kinetic_energy": "F 100%", "motion": "stretches Mg–F"}, {"frequency_cm-1": 414, "symmetry": "B1u (∥ c)", "relative_intensity": 36, "raman_active": false, "kinetic_energy": "Mg 69%, F 16%", "motion": "stretches Mg–F"}, {"frequency_cm-1": 429, "symmetry": "Au", "relative_intensity": null, "raman_active": false, "kinetic_energy": "Mg 49%, F 30%, Cr 20%", "motion": "stretches Mg–F"}, {"frequency_cm-1": 429, "symmetry": "B3u (∥ a)", "relative_intensity": 2, "raman_active": false, "kinetic_energy": "Mg 50%, F 30%, Cr 20%", "motion": "stretches Mg–F"}, {"frequency_cm-1": 434, "symmetry": "B3g", "relative_intensity": null, "raman_active": true, "kinetic_energy": "F 100%", "motion": "stretches Cr–F"}, {"frequency_cm-1": 445, "symmetry": "B1u (∥ c)", "relative_intensity": 21, "raman_active": false, "kinetic_energy": "Mg 89%", "motion": "stretches Mg–F"}, {"frequency_cm-1": 446, "symmetry": "Ag", "relative_intensity": null, "raman_active": true, "kinetic_energy": "F 100%", "motion": "stretches Cr–F"}, {"frequency_cm-1": 477, "symmetry": "B1g", "relative_intensity": null, "raman_active": true, "kinetic_energy": "F 100%", "motion": "stretches Cr–F"}, {"frequency_cm-1": 486, "symmetry": "B2u (∥ b)", "relative_intensity": 24, "raman_active": false, "kinetic_energy": "F 52%, Cr 48%", "motion": "stretches Cr–F"}, {"frequency_cm-1": 488, "symmetry": "B1u (∥ c)", "relative_intensity": 100, "raman_active": false, "kinetic_energy": "F 54%, Cr 46%", "motion": "stretches Cr–F"}, {"frequency_cm-1": 513, "symmetry": "B3u (∥ a)", "relative_intensity": 91, "raman_active": false, "kinetic_energy": "F 60%, Mg 35%", "motion": "stretches Mg–F"}, {"frequency_cm-1": 543, "symmetry": "B2g", "relative_intensity": null, "raman_active": true, "kinetic_energy": "F 100%", "motion": "stretches Mg–F and Cr–F"}, {"frequency_cm-1": 548, "symmetry": "B2u (∥ b)", "relative_intensity": 80, "raman_active": false, "kinetic_energy": "F 65%, Cr 35%", "motion": "stretches Cr–F"}, {"frequency_cm-1": 555, "symmetry": "Au", "relative_intensity": null, "raman_active": false, "kinetic_energy": "F 63%, Cr 36%", "motion": "stretches Cr–F"}, {"frequency_cm-1": 556, "symmetry": "B1u (∥ c)", "relative_intensity": 12, "raman_active": false, "kinetic_energy": "F 65%, Cr 34%", "motion": "stretches Cr–F"}, {"frequency_cm-1": 560, "symmetry": "B3g", "relative_intensity": null, "raman_active": true, "kinetic_energy": "F 100%", "motion": "stretches Cr–F"}, {"frequency_cm-1": 567, "symmetry": "B3u (∥ a)", "relative_intensity": 54, "raman_active": false, "kinetic_energy": "F 68%, Cr 29%", "motion": "stretches Cr–F"}, {"frequency_cm-1": 578, "symmetry": "Ag", "relative_intensity": null, "raman_active": true, "kinetic_energy": "F 100%", "motion": "stretches Cr–F and Mg–F"}]}, "ground_state": {"method": "r²SCAN+U", "program": "dft", "energy_above_hull_meV_per_atom": 0, "magnetic_order": "antiferromagnetic", "kind_of_order_is_decided_in_this_method": false}, "notes_on_the_results": {"notes": ["The second strongest line, at 513 cm⁻¹, is 91% as strong as the strongest, so a small error could make them change places.", "The Born charges, as means over directions and each element's atoms, are 1.39 for Ag, 2.21 for Mg, 3.08 for Cr and −1.15 for F. A line's dipole needn't follow from the mean Born charges, since their principal values run from 1.04 to 1.59 for Ag and from −1.78 to −0.81 for F.", "The lowest vibration at Γ, at 12i cm⁻¹, is too near zero to tell whether the crystal would distort.", "The remaining notes are on the crystal's structure and ground state.", "The magnetic order is undecided, since the lowest states are too close to rank with confidence.", "The gap depends on the order: in r²SCAN+U and on the same k-points, another state, with a net moment of 3.0 μB per formula unit, has a gap that is 0.17 eV narrower."]}, "run_times": {"this_property": ["r²SCAN+U finite-difference Γ-point phonons with their ground state (22 atoms, 72 k-points, spin-polarised): 20 min on 16 vCPUs (Intel Xeon).", "r²SCAN+U single point with Berry-phase polarisation, 22 runs (22 atoms, 4×4×4 k-mesh, spin-polarised): 18 to 49 s each on 16 vCPUs, summing to 11 min.", "HSE06 single point (22 atoms, 16 k-points, spin-polarised): 40 s on 16 vCPUs (Intel Xeon).", "HSE06 DFPT permittivity and Born charges with their ground state (22 atoms, 16 k-points, further k-points of its own for the field's response, spin-polarised): 6.7 min on 32 vCPUs (Intel Xeon).", "Together these used 12 vCPU-hours."]}}